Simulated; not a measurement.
{"formula": "Mn2AuC", "space_group": "P6_3/mmc", "property": "altermagnetism and spin splitting", "method": {"name": "r²SCAN", "program": "dft", "known_error": "Its classing of a given order agreed with a second analysis for all 137 antiferromagnets in our tests, and r²SCAN overstated the largest splitting by 40% in the one metal that we set against photoemission (Yang et al., arXiv:2405.12575)."}, "notes": ["The remaining notes are on the crystal's structure and ground state.", "r²SCAN can give a metal moments that are too large, or that the real one lacks, and can choose the wrong order."], "structure": {"cell": {"a": 2.945, "c": 13.057}, "sites": [["Mn", "4f", "1/3", "2/3", 0.5813], ["Au", "2c", "1/3", "2/3", 0.25], ["C", "2a", 0, 0, 0]], "relaxed_in": "r²SCAN", "starting_structure": "a calculated one from the Open Quantum Materials Database"}, "values": {"is_altermagnet": true, "largest_spin_moment_within_a_sphere_μB": 2.75, "wave_type": "g", "mean_splitting_in_the_top_1_eV_of_filled_states_eV": 0.045, "mean_splitting_in_the_bottom_1_eV_of_empty_states_eV": 0.052, "largest_splitting_in_those_filled_states_eV": 0.258, "largest_spin_polarisation_of_a_current_percent": 0, "is_clearly_below_other_sorts_of_order": false, "best_other_order_less_best_altermagnet_meV_per_magnetic_atom": 3.8}, "ground_state": {"method": "r²SCAN", "program": "dft", "energy_above_hull_meV_per_atom": 153, "magnetic_order": "antiferromagnetic"}, "notes_on_the_results": {"notes": ["In the calculated order, spins are parallel out to 4.01 Å, and opposed in all of the Mn–Mn pairs at 4.40 Å and in none at 4.97 Å. The real crystal's pattern can be another.", "It is an altermagnet, of g-wave type. No translation or inversion takes one spin's atoms to the other's, but a sixfold screw rotation does. So the two spins' bands are split, with a sign that changes across four surfaces through Γ. Of the orders that were searched, the best that isn't an altermagnet lies 6.8 meV per Mn higher. An order that alternates from cell to cell is no altermagnet. For each of the 3 distinct ways to double the cell, the one that is most like this order was also run, with no atom moved from this order's own relaxed structure. The lowest of those, which alternates across the (001) planes, lies within 4 meV per Mn of it, which is too close to rank. The energy that is given for the best other order counts the lowest of the doubled cells too.", "The splittings leave out spin–orbit coupling, and are between each band and the same band of the other spin at its k-point. A mean splitting is over a mesh of 1,009 k-points that is skewed to keep off the planes where symmetry allows no splitting. The largest splitting found in the top 1 eV of the filled states is 0.26 eV, between −0.16 and +0.10 eV from the Fermi level, at a point near k = (0.27, 0.21, 0.2). Bands are paired in order of energy, which understates a splitting where they cross. By its symmetry, a current is unpolarised in every direction. Here k is in the reciprocal axes of the conventional cell."]}, "run_times": {"this_property": ["r²SCAN single point with band energies (8 atoms, 1,156 k-points, bands at 504 k-points, spin-polarised): 13 s on 16 vCPUs (AMD EPYC).", "r²SCAN single point (8 atoms, 784 k-points, spin-polarised): 18 s on 4 vCPUs (Intel Xeon).", "r²SCAN single point, 3 runs (16 atoms, 392 k-points, spin-polarised): 18 to 31 s each on 16 vCPUs (AMD EPYC), summing to 75 s.", "Together these used 25 vCPU-minutes."]}}